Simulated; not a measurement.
{"formula": "LiThBr5", "space_group": "C2/c", "property": "effective masses", "method": {"name": "r²SCAN+rVV10 without spin–orbit coupling or phonons, as the bare bands' conductivity masses, averaged over each edge's carriers at 300 K", "program": "The DFT code and BoltzTraP2 26.3.1"}, "notes": ["A carrier's mass is the harmonic mean over directions.", "The distance to the next band is the least at one k-point, among the states within 0.1 eV of the edge.", "Values are capped at 50 mₑ. A heavier mass is only rough, and the interpolation's noise can make it far too light.", "In reality an actinide's 5f bands are much changed by spin–orbit coupling and by correlation, which are left out, so the figures for any edge that is made of them are only a rough guide.", "Coordinates of k are in the reciprocal axes of the conventional cell.", "The remaining notes are on the crystal's structure and ground state.", "The gap of a halide in r²SCAN+rVV10 is typically 25 to 35% too narrow, by our tests.", "With spin–orbit coupling a gap in r²SCAN+rVV10 is usually too narrow, so it needn't be nearer the real one than the gap without."], "caution": "Some of these results are doubtful; see the notes after them.", "values": {"electron_mass_mₑ": 24, "electron_masses_by_direction_mₑ": {"along [101]": 9.0, "along [10−1]": "over 50", "along b": "over 50"}, "electron_density_of_states_mass_mₑ": 25, "effective_density_of_conduction_states_at_300_K_per_cm3": 3.1e+21, "conduction_bottom_at": "zone-boundary point k = (1, 0, 0)", "distance_to_the_next_conduction_band_eV": 0.0, "hole_mass_mₑ": 6.2, "hole_masses_by_direction_mₑ": {"at 12° from c": 5.4, "at 12° from the normal to the bc plane": 5.7, "along b": 8.1}, "hole_density_of_states_mass_mₑ": 12, "effective_density_of_valence_states_at_300_K_per_cm3": 9.9e+20, "valence_top_at": "near k = (0.28, 0.01, −0.26)", "distance_to_the_next_valence_band_eV": 0.0}, "structure": {"cell": {"a": 10.917, "b": 9.555, "c": 10.865, "beta": 117.92}, "sites": [["Li", "4e", 0, 0.1465, 0.25], ["Th", "4c", 0.25, 0.25, 0], ["Br", "4e", 0, 0.6684, 0.25], ["Br", "8f", 0.1178, 0.3165, 0.16], ["Br", "8f", 0.1676, 0.0316, 0.4749]], "relaxed_in": "r²SCAN+rVV10", "starting_structure": "a calculated one from the Alexandria database"}, "ground_state": {"method": "r²SCAN+rVV10", "program": "dft", "energy_above_hull_meV_per_atom": 99, "magnetic_order": "none"}, "notes_on_the_results": {"notes": ["Electrons, whose edge lies at the zone-boundary point k = (1, 0, 0): 8.96 mₑ along [101], 110 along [10−1] and 330 along b, with a harmonic mean of 24.3. Their density-of-states mass, with all bands and valleys, is 24.6 mₑ. At the edge's own wavevector, the next band lies 0.04 eV higher. Among the states within 0.1 eV of the edge, that vertical distance falls to zero.", "HSE06 puts the conduction bottom at zone-boundary point k = (0.5, 0.5, −0.5), so the electrons' masses may differ from these."], "on_the_method": {"known_error": "We have no test on bands as narrow as its electrons' and holes', whose masses depend strongly on the functional, and whose real carriers often hop as small polarons."}}, "run_times": {"this_property": ["r²SCAN+rVV10 single point with band energies, 5 runs (14 atoms, 24 k-points): from 12 s (bands at 42 k-points) to 39 s (bands at 273 k-points) on 16 vCPUs (Intel Xeon), summing to 2.3 min.", "r²SCAN+rVV10 single point with band energies (14 atoms, 24 k-points, bands at 2 k-points): 12 s on 4 vCPUs (Intel Xeon).", "BoltzTraP2, band interpolation and Boltzmann transport (14 atoms, 24 bands, 539 irreducible k-points): 9 s on 4 vCPUs (AMD EPYC).", "Together these used 38 vCPU-minutes."]}}